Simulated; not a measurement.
{"formula": "BaScPd", "space_group": "P4/nmm", "property": "plasma frequency and Fermi velocity", "method": {"name": "r²SCAN", "program": "The DFT code and BoltzTraP2 26.3.1", "known_error": "In our tests on 28 metals, its plasma frequencies missed the measured ones by 13% in the median and were mostly too high, most of all in the magnets Fe and FeSn, at 1.7 and 2.6 times the measured."}, "notes": ["BoltzTraP2 interpolated the bands from 264 irreducible k-points. The sums over the Fermi surface are at 300 K, without spin–orbit coupling. The plasma frequency is Drude's, unscreened. All electrons are taken to have one mean free path λ, which isn't calculated. Correlations that make electrons heavier are left out.", "These are the figures of the magnetic order that is given, and can change much with that order."], "structure": {"origin_choice": 2, "cell": {"a": 4.504, "c": 9.845}, "sites": [["Ba", "2c", 0.25, 0.25, 0.3183], ["Sc", "2a", 0.75, 0.25, 0], ["Pd", "2c", 0.25, 0.25, 0.8441]], "relaxed_in": "r²SCAN", "starting_structure": "a calculated one from the Alexandria database"}, "values": {"plasma_frequency_eV": 1.81, "rms_fermi_velocity_1e5_m_per_s": 2.67, "resistivity_times_mean_free_path_1e-16_ohm_m2": 44.0, "lowest_plasma_frequency_eV": 1.07, "highest_plasma_frequency_eV": 2.08, "resistivity_times_mean_free_path_along_best_axis_1e-16_ohm_m2": 34.7, "resistivity_times_mean_free_path_along_worst_axis_1e-16_ohm_m2": 95.2}, "ground_state": {"method": "r²SCAN", "program": "dft", "energy_above_hull_meV_per_atom": null, "magnetic_order": "antiferromagnetic"}, "notes_on_the_results": {"notes": ["The plasma frequency is 2.08 eV in the ab plane and 1.07 along c, with a root mean square of 1.81. On their own k-mesh, these sums have 0.58 states per eV and atom at the Fermi level.", "The resistivity times λ is 34.7 × 10⁻¹⁶ Ω m² in the ab plane and 95.2 along c, with a harmonic mean of 44.0.", "The remaining notes are on the crystal's structure and ground state.", "The spin density's absolute value adds up to 0.35 μB per formula unit, and the moments within atomic spheres, without their signs, to 0.02. Before it's relaxed, this state lies 1.2 meV per atom below the one without spin, and 1.3 on a finer k-mesh. Another pattern of the spins is too close in energy to rank, so the pattern is in doubt, and with it the bands near the Fermi level. DFT often gives a metal weak moments that the real one lacks, so this one's may not be real.", "The energy above the hull has no value, since the competing phases weren't searched for spins that no one atom holds, which could lower them too."]}, "run_times": {"this_property": ["r²SCAN single point with band energies, 5 runs (6 atoms, 512 k-points, spin-polarised): from 3.2 min (bands at 50 k-points) to 13 min (bands at 320 k-points) on 4 vCPUs (Intel Xeon), summing to 34 min.", "BoltzTraP2, band interpolation and Boltzmann transport, 3 runs (6 atoms): from 3 s (8 bands, 50 irreducible k-points) to 4 s (10 bands, 264 irreducible k-points) on 4 vCPUs, summing to 10 s.", "Together these used 2.3 vCPU-hours."]}}